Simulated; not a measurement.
{"material": "amorphous Y₀.₆Si₀.₄O₁.₇ on GaN", "family": "amorphous insulators on GaN and silicon carbide", "design": {"channel": "GaN", "host": "Y", "guest": "Si", "share": 0.4, "nitrogen": 0}, "what": "one cell of amorphous Y₀.₆Si₀.₄O₁.₇", "formula": "Y24O68Si16", "method": "Quenched from the melt with the learned potential PET-MAD, which also gave the vibrations, and relaxed with its cell in r²SCAN (our DFT code). The gap with vibrations is from one snapshot, so its difference from the gap at rest is noisy. A gap is at Γ. It passes over one filled level for every 20 anions, and up to as many empty ones that are spread over fewer than ten atoms. The optical permittivity is from r²SCAN in VASP.", "check_against_measurements": {"summary": "Barriers for holes were compared with 18 photoemission values from three groups, mostly of simple oxides on GaN. A change of insulator within one group's values was 0.63 eV off, against 1.03 eV for predicting no change, but among the metal oxides alone it was hardly better than predicting no change. Barriers for electrons failed the same check (1.6 eV off, no better than no change), and oxynitrides, the interface's own dipole and the other properties are unchecked.", "properties": {"barrier for holes": {"bar": "missed, with an error in a change of 0.63 eV, where 0.5 was allowed and predicting no change gives 1.03", "least_change_taken_as_resolved": "0.65 eV"}}, "failed": {"barrier for electrons": "an error in a change of 1.63 eV, against a bar of 0.50 and 1.60 for predicting no change"}}, "known_limit": "Against 12 measured cases on GaN and SiC, ten of this method's conduction edges were within about 0.8 eV, as often high as low. MgO's was about 3 eV too low, and that of an oxide of Al and Ti 1.5 eV too high. So a change in the barrier for electrons between insulators was no better than predicting none.", "caveats": ["By our own rule, a cell is partly crystallised if its cations' strongest Bragg peak is over half a perfect crystal's. Glassy ones have 0.15 to 0.4 of it, and some lie between.", "The hybrid's gaps of these glasses can miss those of real films by about 2 eV either way. Silica's is 9.9 eV against a measured 8.9 (Afanas'ev and Stesmans, 2000), and MgO's barriers on GaN are 2.3 eV for holes and 0.1 for electrons, against a measured 1.2 and 2.8 (Supardan and colleagues, 2019)."], "quench_ps": 13.8, "partly_crystallised": false, "density_g_cm3": 3.973, "optical_permittivity_zz": 3.095, "gap_ev": {"r2scan": 4.768, "hse06": 5.825, "dielectric_dependent_pbe0": 7.256, "dielectric_dependent_pbe0_with_vibrations": 6.802}, "cations": {"Si": {"anions_around": 4.0, "median_bond_angstrom": 1.627}, "Y": {"anions_around": 6.792, "median_bond_angstrom": 2.338}}, "largest_force_left_ev_angstrom": 0.053, "structure_from_learned_potential": {"lattice_angstrom": [[11.532, 0.0, 0.0], [0.0, 11.532, 0.0], [0.0, 0.0, 11.532]], "sites_fractional": [["O", 0.0202, 0.6723, 0.1981], ["O", 0.8369, 0.1207, 0.3216], ["Si", 0.8889, 0.9028, 0.5406], ["O", 0.6913, 0.1676, 0.1017], ["O", 0.989, 0.2334, 0.192], ["O", 0.1148, 0.6729, 0.8043], ["O", 0.5389, 0.1857, 0.7916], ["O", 0.88, 0.984, 0.9592], ["O", 0.5983, 0.7947, 0.282], ["Y", 0.3577, 0.3748, 0.2307], ["O", 0.7592, 0.9549, 0.5383], ["Y", 0.1493, 0.6223, 0.3456], ["O", 0.5306, 0.7418, 0.8098], ["Y", 0.6375, 0.3488, 0.6757], ["O", 0.8885, 0.7707, 0.0402], ["Y", 0.3504, 0.1938, 0.6956], ["O", 0.2467, 0.3391, 0.6073], ["Y", 0.6688, 0.4227, 0.3427], ["Y", 0.8747, 0.096, 0.1126], ["O", 0.5386, 0.0721, 0.5956], ["O", 0.8255, 0.7781, 0.2552], ["O", 0.2227, 0.0088, 0.0252], ["Y", 0.4931, 0.6003, 0.9216], ["Y", 0.4015, 0.4571, 0.5108], ["Y", 0.4258, 0.7454, 0.2755], ["Si", 0.6203, 0.0583, 0.158], ["O", 0.9953, 0.9149, 0.1927], ["O", 0.3121, 0.206, 0.2909], ["Y", 0.8309, 0.168, 0.5322], ["O", 0.2568, 0.4309, 0.3809], ["Y", 0.7191, 0.9147, 0.3465], ["Y", 0.9216, 0.569, 0.5311], ["Y", 0.2007, 0.4808, 0.7278], ["Si", 0.226, 0.56, 0.1036], ["Si", 0.8336, 0.8542, 0.9373], ["O", 0.5241, 0.5857, 0.4025], ["O", 0.8694, 0.8245, 0.8043], ["O", 0.632, 0.7421, 0.5528], ["O", 0.3126, 0.7249, 0.4373], ["Si", 0.9385, 0.7808, 0.1743], ["O", 0.3588, 0.9245, 0.2866], ["O", 0.2329, 0.8297, 0.6191], ["Y", 0.1864, 0.2505, 0.4407], ["Si", 0.2501, 0.7009, 0.5626], ["O", 0.488, 0.7421, 0.0608], ["O", 0.3794, 0.2617, 0.0462], ["O", 0.721, 0.9591, 0.1555], ["Si", 0.2223, 0.6951, 0.8908], ["Si", 0.0471, 0.9313, 0.3267], ["O", 0.4707, 0.3025, 0.5966], ["Si", 0.9185, 0.2371, 0.312], ["O", 0.1168, 0.6532, 0.5429], ["O", 0.7431, 0.1352, 0.7048], ["Si", 0.8399, 0.3341, 0.9238], ["O", 0.8929, 0.207, 0.9471], ["O", 0.3375, 0.0311, 0.8263], ["O", 0.3149, 0.5995, 0.8525], ["O", 0.3257, 0.4757, 0.0422], ["Y", 0.5051, 0.1799, 0.4426], ["Y", 0.2662, 0.9384, 0.4491], ["O", 0.7106, 0.3334, 0.8703], ["O", 0.2579, 0.3366, 0.8515], ["O", 0.6792, 0.2675, 0.4877], ["O", 0.5771, 0.5187, 0.6098], ["O", 0.6704, 0.5784, 0.9906], ["O", 0.1336, 0.4716, 0.156], ["Y", 0.5695, 0.2474, 0.9767], ["Si", 0.6176, 0.6121, 0.5078], ["O", 0.963, 0.2312, 0.6867], ["O", 0.8213, 0.4018, 0.6307], ["O", 0.2733, 0.8285, 0.8916], ["O", 0.6001, 0.3952, 0.1215], ["O", 0.9292, 0.4025, 0.84], ["Y", 0.9473, 0.4793, 0.2011], ["O", 0.58, 0.0711, 0.2928], ["Si", 0.2284, 0.9704, 0.8915], ["Si", 0.3497, 0.3645, 0.9516], ["O", 0.9954, 0.5207, 0.3755], ["Si", 0.7044, 0.4795, 0.0823], ["O", 0.9286, 0.925, 0.4068], ["Si", 0.9373, 0.3684, 0.7021], ["O", 0.5084, 0.04, 0.0702], ["O", 0.7417, 0.5617, 0.4585], ["O", 0.1246, 0.8221, 0.3628], ["O", 0.7501, 0.5501, 0.1959], ["Y", 0.6803, 0.8049, 0.7201], ["O", 0.1823, 0.6637, 0.0221], ["O", 0.6085, 0.9662, 0.7864], ["Y", 0.4879, 0.8887, 0.9197], ["O", 0.2994, 0.6108, 0.2123], ["O", 0.0298, 0.4595, 0.6521], ["O", 0.4923, 0.3539, 0.3566], ["O", 0.1042, 0.9746, 0.8226], ["Y", 0.9339, 0.0793, 0.8], ["O", 0.6956, 0.8339, 0.9492], ["O", 0.9657, 0.9842, 0.626], ["Si", 0.6084, 0.0863, 0.7152], ["O", 0.1274, 0.0424, 0.3515], ["O", 0.4735, 0.4012, 0.8932], ["Y", 0.0546, 0.8176, 0.7056], ["O", 0.8374, 0.3525, 0.3016], ["O", 0.9893, 0.2436, 0.4346], ["O", 0.9039, 0.7687, 0.5795], ["Y", 0.3293, 0.0665, 0.165], ["O", 0.8274, 0.4109, 0.0443], ["O", 0.305, 0.1152, 0.5236], ["Y", 0.6819, 0.7396, 0.1219], ["O", 0.3173, 0.5931, 0.6218]]}, "structure_after_r2scan": {"lattice_angstrom": [[11.746, -0.035, -0.099], [-0.035, 11.223, -0.098], [-0.099, -0.098, 11.64]], "sites_fractional": [["O", 0.019, 0.6691, 0.2033], ["O", 0.8367, 0.1175, 0.3164], ["Si", 0.8891, 0.9025, 0.539], ["O", 0.6924, 0.1734, 0.0948], ["O", 0.9823, 0.2477, 0.1994], ["O", 0.1168, 0.6731, 0.8036], ["O", 0.536, 0.1842, 0.7861], ["O", 0.8914, 0.9816, 0.9654], ["O", 0.6027, 0.8002, 0.2811], ["Y", 0.3498, 0.3762, 0.2317], ["O", 0.7657, 0.9635, 0.5292], ["Y", 0.1518, 0.6184, 0.3459], ["O", 0.528, 0.7362, 0.8163], ["Y", 0.637, 0.3448, 0.6737], ["O", 0.8989, 0.764, 0.0385], ["Y", 0.3516, 0.1934, 0.6913], ["O", 0.2471, 0.3388, 0.6041], ["Y", 0.6622, 0.4226, 0.3394], ["Y", 0.8722, 0.1035, 0.1103], ["O", 0.5373, 0.0652, 0.5921], ["O", 0.8269, 0.7837, 0.2471], ["O", 0.2255, 0.0133, 0.0229], ["Y", 0.4877, 0.5987, 0.9309], ["Y", 0.4044, 0.4608, 0.5105], ["Y", 0.433, 0.7468, 0.278], ["Si", 0.6217, 0.0631, 0.1502], ["O", 0.9996, 0.917, 0.1972], ["O", 0.3015, 0.2045, 0.2845], ["Y", 0.8282, 0.1743, 0.54], ["O", 0.2573, 0.4346, 0.3829], ["Y", 0.7282, 0.9252, 0.3393], ["Y", 0.9209, 0.5617, 0.5261], ["Y", 0.2011, 0.4804, 0.7238], ["Si", 0.2221, 0.5602, 0.1046], ["Si", 0.8465, 0.8483, 0.9368], ["O", 0.5279, 0.5895, 0.4069], ["O", 0.8798, 0.8261, 0.803], ["O", 0.6384, 0.745, 0.5635], ["O", 0.3154, 0.723, 0.4389], ["Si", 0.9414, 0.7804, 0.1738], ["O", 0.3626, 0.9268, 0.2874], ["O", 0.2371, 0.8359, 0.6179], ["Y", 0.1837, 0.248, 0.4374], ["Si", 0.255, 0.7026, 0.5632], ["O", 0.489, 0.7494, 0.0611], ["O", 0.3764, 0.2548, 0.0445], ["O", 0.7192, 0.9608, 0.147], ["Si", 0.2209, 0.6934, 0.893], ["Si", 0.0483, 0.9325, 0.3318], ["O", 0.4701, 0.3034, 0.5946], ["Si", 0.9139, 0.2395, 0.3186], ["O", 0.1232, 0.6524, 0.546], ["O", 0.7363, 0.1371, 0.7033], ["Si", 0.8315, 0.3365, 0.9227], ["O", 0.8888, 0.2088, 0.945], ["O", 0.3387, 0.0325, 0.8268], ["O", 0.312, 0.5951, 0.8572], ["O", 0.3165, 0.4706, 0.0435], ["Y", 0.503, 0.1762, 0.4414], ["Y", 0.2692, 0.9385, 0.4463], ["O", 0.7036, 0.3347, 0.87], ["O", 0.2548, 0.3303, 0.8482], ["O", 0.673, 0.2645, 0.4863], ["O", 0.5809, 0.5194, 0.6113], ["O", 0.6658, 0.579, 0.9932], ["O", 0.1326, 0.4718, 0.161], ["Y", 0.5643, 0.2466, 0.972], ["Si", 0.6222, 0.6137, 0.5121], ["O", 0.9646, 0.2284, 0.6971], ["O", 0.8224, 0.3871, 0.627], ["O", 0.2759, 0.8284, 0.8933], ["O", 0.5973, 0.3952, 0.1206], ["O", 0.9153, 0.4112, 0.8409], ["Y", 0.9457, 0.4731, 0.203], ["O", 0.5802, 0.0791, 0.2817], ["Si", 0.2305, 0.9728, 0.8904], ["Si", 0.3429, 0.3584, 0.9516], ["O", 0.0006, 0.5145, 0.3762], ["Si", 0.7014, 0.4803, 0.0849], ["O", 0.9327, 0.9217, 0.4081], ["Si", 0.9348, 0.3682, 0.7078], ["O", 0.5121, 0.0425, 0.0608], ["O", 0.7413, 0.5593, 0.4615], ["O", 0.1274, 0.8221, 0.3645], ["O", 0.7475, 0.552, 0.1988], ["Y", 0.6813, 0.793, 0.7371], ["O", 0.1787, 0.6636, 0.0218], ["O", 0.6067, 0.9621, 0.7858], ["Y", 0.48, 0.8924, 0.9131], ["O", 0.2996, 0.6132, 0.211], ["O", 0.0253, 0.4617, 0.6591], ["O", 0.4866, 0.3535, 0.3546], ["O", 0.1092, 0.974, 0.8198], ["Y", 0.9394, 0.072, 0.804], ["O", 0.7106, 0.8259, 0.9415], ["O", 0.9656, 0.9832, 0.628], ["Si", 0.6061, 0.0821, 0.7116], ["O", 0.1246, 0.0476, 0.3643], ["O", 0.4644, 0.3982, 0.8965], ["Y", 0.0595, 0.8135, 0.6961], ["O", 0.8312, 0.3549, 0.3115], ["O", 0.9853, 0.244, 0.4397], ["O", 0.9056, 0.7644, 0.5746], ["Y", 0.3378, 0.0676, 0.1592], ["O", 0.8214, 0.4108, 0.046], ["O", 0.3106, 0.1179, 0.5172], ["Y", 0.6823, 0.7466, 0.1188], ["O", 0.3212, 0.5956, 0.6258]]}, "run_times": ["r²SCAN and HSE06 on the channel's crystal in our DFT code (4 atoms): 11 s on 16 vCPUs (Intel Xeon).", "melt, quench and vibrations of the glass with PET-MAD, 6 runs (108 atoms): 786 to 2,354 s each on 4 vCPUs (AMD EPYC, Intel Xeon).", "r²SCAN relaxation of the glass in our DFT code, 6 runs (108 atoms): 112 to 362 s each on 16 vCPUs (AMD EPYC, Intel Xeon).", "levels of the glass in our DFT code, once with HSE06 and twice with dielectric-dependent PBE0, 6 runs (108 atoms): 221 to 355 s each on 16 vCPUs (AMD EPYC, Intel Xeon).", "melt and quench of the insulator on the channel with PET-MAD, 10 runs (285 atoms): 1,086 to 1,793 s each on 16 vCPUs (AMD EPYC).", "r²SCAN relaxation of the stack in our DFT code, 10 runs (375 atoms): 290 to 603 s each on 16 vCPUs (AMD EPYC, Intel Xeon)."]}